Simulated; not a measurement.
{"formula": "NiPO4", "space_group": "Cmcm", "property": "magnetocrystalline anisotropy and orbital moments", "method": {"name": "r²SCAN with spin–orbit coupling, by second variation with a local stand-in for r²SCAN's exchange–correlation kernel in the spins' response", "program": "dft", "known_error": "On 20 ferromagnetic metals in our tests, given their measured structures and orders, it had the measured easy direction for 15 and the anisotropy constant within a factor of two for 10, but another order can reverse its sign."}, "notes": ["The finest k-mesh has 3,072 points, with 79 empty bands and a smearing of 0.1 eV.", "An element's sites are numbered as they come in the structure.", "The remaining notes are on the crystal's structure and ground state.", "r²SCAN+U can choose the wrong magnetic order, or give one to a crystal that really has none."], "caution": "The crystal's structure or ground state is in some doubt; see the notes after the results.", "values": {"anisotropy_constant_MJ_per_m3": null}, "structure": {"cell": {"a": 5.174, "b": 7.801, "c": 6.263}, "sites": [["Ni", "4a", 0, 0, 0], ["P", "4c", 0, 0.355, 0.25], ["O", "8f", 0, 0.2469, 0.0447], ["O", "8g", 0.2447, 0.4673, 0.25]], "relaxed_in": "r²SCAN+U (U = 2.4 eV on Ni)", "starting_structure": "a calculated one from the Open Quantum Materials Database"}, "ground_state": {"method": "r²SCAN+U", "program": "dft", "energy_above_hull_meV_per_atom": 127, "magnetic_order": "ferromagnetic"}, "notes_on_the_results": {"notes": ["None of the figures below is given as a value, since it is an oxide or a halide that comes out as a metal, which is often false and then spoils the anisotropy.", "Spin–orbit coupling is added to the collinear state by second variation. In r²SCAN the spin moments within atomic spheres are Ni 1.83, O1 0.21, O2 0.14 μB. This calculation leaves out the U, so its moments and gap differ from the ground state's. The net spin moment gives μ₀M = 0.51 T.", "The easiest direction comes out as b. Spins along a cost 0.71 meV per magnetic atom more, and along c, the hardest, 1.34. The barrier between the first two is K = 1.81 MJ/m³, to within about 0.15 from the k-points and their smearing.", "Orbital moments within atomic spheres, in second variation, with the spins along b and then along a, and positive where parallel to the atom's spin: Ni 0.105 and 0.081; O1 0.003 and −0.001 μB.", "The remaining notes are on the crystal's structure and ground state.", "The crystal comes out as a metal with its U, which suits insulators: a U favours moments, and an order of charges or orbitals that would open a gap can be missed."]}, "run_times": {"this_property": ["r²SCAN single point with force-theorem magnetic anisotropy, stopped by an error, 2 runs (12 atoms, 384 k-points, spin-polarised): 39 s and 52 s (3,072-point k-mesh for the non-self-consistent bands) on 16 vCPUs.", "r²SCAN single point with force-theorem magnetic anisotropy, 2 runs (12 atoms, 384 k-points, spin-polarised): 71 s and 3.5 min (3,072-point k-mesh for the non-self-consistent bands) on 16 vCPUs (Intel Xeon).", "pymatgen, Ewald sums of magnetic dipoles: 1 s on 4 vCPUs (AMD EPYC).", "Together these used 1.7 vCPU-hours."]}}